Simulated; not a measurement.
{"formula": "Sc2Mg3Pd4", "space_group": "P-3m1", "property": "electric field gradients and quadrupole couplings", "method": {"name": "r²SCAN", "program": "our DFT code", "known_error": "In our tests on 74 crystals, 83 quadrupole couplings of various elements lay typically 10% from the measured ones, and within 25% four times in five, though small ones can be far off."}, "notes": ["The gradients are for atoms at rest. Vzz is the tensor's principal value of largest size. A coupling is the size of eQVzz/h, for the isotope's tabulated quadrupole moment Q (Stone, IAEA, INDC(NDS)-0833, 2021). A site's number counts its element's sites in the structure's order."], "caution": "Some of these results are doubtful; see the notes after them.", "values": {"sites": {"Sc": {"Vzz_1e21_V_per_m2": 1.92, "asymmetry": 0.0, "Vzz_axis": "along c (towards a neighbouring Pd)", "isotope": "45Sc", "quadrupole_coupling_size_MHz": 10.2, "highest_NQR_line_MHz": 2.19}, "Mg1": {"Vzz_1e21_V_per_m2": -0.08, "asymmetry": 0.0, "isotope": "25Mg", "quadrupole_coupling_size_MHz": 0.395, "highest_NQR_line_MHz": 0.119}, "Mg2": {"Vzz_1e21_V_per_m2": -0.1, "asymmetry": 0.0, "isotope": "25Mg", "quadrupole_coupling_size_MHz": 0.47, "highest_NQR_line_MHz": 0.141}, "Pd1": {"Vzz_1e21_V_per_m2": -5.57, "asymmetry": 0.0, "isotope": "105Pd", "quadrupole_coupling_size_MHz": 88.8, "highest_NQR_line_MHz": 26.6}, "Pd2": {"Vzz_1e21_V_per_m2": -2.39, "asymmetry": 0.0, "isotope": "105Pd", "quadrupole_coupling_size_MHz": 38.1, "highest_NQR_line_MHz": 11.4}}}, "structure": {"cell": {"a": 4.55, "c": 8.694}, "sites": [["Sc", "2d", "1/3", "2/3", 0.209], ["Mg", "1a", 0, 0, 0], ["Mg", "2d", "1/3", "2/3", 0.5767], ["Pd", "2c", 0, 0, 0.3335], ["Pd", "2d", "1/3", "2/3", 0.8897]], "relaxed_in": "r²SCAN", "starting_structure": "a calculated one from the Alexandria database"}, "ground_state": {"method": "r²SCAN", "program": "our DFT code", "energy_above_hull_meV_per_atom": 40, "magnetic_order": "none"}, "notes_on_the_results": {"notes": ["The gradient at Pd1 and Pd2 is what is left of large parts that cancel. In our repeats of gradients over 0.3 × 10²¹ V/m² that passed our other checks, our DFT code's and VASP's sizes differed by over a quarter at 3 of 36 sites of Pd and 12 of 55 of Pt.", "At Mg1, Mg2, Pd1 and Pd2, a coarser mesh of k-points may change the gradient by up to a quarter, or by 0.04 × 10²¹ V/m² where it is small."]}, "run_times": {"this_property": ["Our DFT code, r²SCAN single point with electric field gradients, 2 runs (9 atoms): 10 s (1,536 k-points) and 14 s (3,087 k-points) on 16 vCPUs (AMD EPYC)."]}}